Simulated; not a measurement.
{"formula": "ZnSnN2", "space_group": "I-42d", "property": "Seebeck coefficient against doping and temperature", "of": {"carriers": "holes"}, "method": {"name": "Boltzmann equation at a constant relaxation time, on HSE06's bands with spin–orbit coupling, as our own script fitted them to its levels and r²SCAN's", "program": "The DFT code and BoltzTraP2 26.3.1", "known_error": "In our tests on 16 doped crystals with gaps under 1 eV in r²SCAN, it missed 66 measured coefficients by 20 μV/K in the median, and nine in ten by under 70."}, "notes": ["BoltzTraP2 interpolated the bands from 255 k-points that symmetry leaves distinct, and misses further points near the edges by about 1 meV.", "Each mass is that of one parabolic band with as many holes and the same conductivity or Seebeck coefficient.", "The values without an axis are for grains of all orientations side by side.", "While one sign of carrier conducts, the coefficient depends on how the relaxation time changes with energy, and not on its length. The second set of values has scattering in proportion to the density of states, which in doped crystals missed measurements by more, nearly always falling short, and sometimes had the wrong sign.", "Doping only moves the Fermi level in the static crystal's bands, which is crude at 10²¹ per cm³. Phonon drag and polarons are left out, and whether the crystal can be so doped or so heated isn't calculated."], "caution": "Some of these results are doubtful; see the notes after them.", "values": {"net_doping_per_cm3": [1e+18, 1e+19, 1e+20, 1e+21], "seebeck_coefficient_microvolt_per_K": {"300 K": [609, 412, 224, 78], "600 K": [708, 510, 314, 137], "900 K": [753, 563, 366, 180]}, "seebeck_coefficient_with_scattering_by_density_of_states_microvolt_per_K": {"300 K": [534, 339, 164, 53], "600 K": [648, 450, 259, 99], "900 K": [181, 501, 313, 135]}, "seebeck_coefficient_by_axis_microvolt_per_K": {"a": {"300 K": [609, 412, 224, 78], "600 K": [708, 510, 314, 137], "900 K": [753, 563, 366, 179]}, "c": {"300 K": [609, 412, 224, 78], "600 K": [707, 509, 314, 137], "900 K": [754, 564, 367, 181]}}, "conductivity_over_relaxation_time_1e18_per_ohm_m_s": {"300 K": [0.031, 0.31, 3.1, 30], "600 K": [0.03, 0.3, 3.0, 29], "900 K": [0.029, 0.29, 2.9, 29]}, "conductivity_over_relaxation_time_by_axis_1e18_per_ohm_m_s": {"a": {"300 K": [0.031, 0.31, 3.1, 30], "600 K": [0.03, 0.3, 3.0, 29], "900 K": [0.029, 0.29, 2.9, 29]}, "c": {"300 K": [0.031, 0.31, 3.1, 30], "600 K": [0.03, 0.3, 3.0, 29], "900 K": [0.029, 0.29, 2.9, 29]}}, "undoped_seebeck_coefficient_microvolt_per_K": {"900 K": -448}, "undoped_seebeck_coefficient_with_scattering_by_density_of_states_microvolt_per_K": {"900 K": -608}, "undoped_seebeck_coefficient_by_axis_microvolt_per_K": {"a": {"900 K": -449}, "c": {"900 K": -445}}, "undoped_conductivity_over_relaxation_time_1e18_per_ohm_m_s": {"900 K": 0.0061}, "undoped_conductivity_over_relaxation_time_by_axis_1e18_per_ohm_m_s": {"a": {"900 K": 0.0062}, "c": {"900 K": 0.006}}, "undoped_carriers_of_each_sign_per_cm3": {"900 K": 2.7e+16}, "fermi_level_below_the_valence_band_top_eV": {"300 K": [-0.11, -0.05, 0.02, 0.14], "600 K": [-0.29, -0.17, -0.04, 0.13], "900 K": [-0.48, -0.3, -0.12, 0.1]}, "conductivity_mass_in_electron_masses": {"300 K": [0.9, 0.9, 0.92, 0.95], "600 K": [0.94, 0.94, 0.94, 0.96], "900 K": [0.96, 0.96, 0.97, 0.99]}, "seebeck_mass_in_electron_masses": {"300 K": [2.4, 2.5, 2.5, 2.7], "600 K": [2.6, 2.6, 2.6, 2.7], "900 K": [2.7, 2.7, 2.7, 2.7]}, "highest_power_factor_over_relaxation_time_1e10_W_per_m_K2_s": {"300 K": 20, "600 K": 55, "900 K": 92}, "doping_at_that_power_factor_per_cm3": {"300 K": 5e+20, "600 K": 1e+21, "900 K": 1e+21}, "seebeck_coefficient_at_that_power_factor_microvolt_per_K": {"300 K": 120, "600 K": 137, "900 K": 180}, "gap_of_these_bands_eV": 1.18}, "structure": {"cell": {"a": 4.745, "c": 9.575}, "sites": [["Zn", "4a", 0, 0, 0], ["Sn", "4b", 0, 0, 0.5], ["N", "8d", 0.2468, 0.25, 0.125]], "relaxed_in": "r²SCAN", "starting_structure": "a calculated one from the Open Quantum Materials Database"}, "ground_state": {"method": "r²SCAN", "program": "dft", "energy_above_hull_meV_per_atom": 8, "magnetic_order": "none"}, "notes_on_the_results": {"notes": ["The bands are r²SCAN's, corrected by a fit to HSE06's own levels at 43 k-points. Near the edges the fit misses a point that is left out of it by about 4 meV, on average.", "The bands have a gap of 1.18 eV, against a gap of 0.38 eV in r²SCAN with spin–orbit coupling.", "Within 0.3 eV of their top, the valence bands have maxima at Γ (one valley, shared by 2 bands) and at Γ (one valley, 0.03 eV lower).", "At 900 K and light doping, the undoped crystal's own electrons and holes shrink the second set's values, which then hang on the gap.", "The undoped values hang on the gap, and the coefficient above all on the assumption that electrons and holes have the same relaxation time. At 900 K they hold only for a perfect crystal, since a real one's defects can outnumber so few carriers. At 300 and 600 K the gap is too wide for the sums to give them.", "The highest power factor is sought among the dopings of 10¹⁷ to 10²¹ per cm³ that give the coefficient the carriers' own sign, and leave the Fermi level within 0.5 eV of the gap. At 600 and 900 K it is still rising at one of those limits.", "The remaining notes are on the crystal's structure and ground state.", "The crystal lies 8 meV per atom above another structure of this formula, one from the Materials Project in space group Pna2_1.", "In r²SCAN, a gap as narrow as this crystal's is often half the real one, or less."]}, "run_times": {"this_property": ["r²SCAN+SOC single point with band energies, 3 runs (8 atoms, 200 k-points): from 14 s (bands at 48 k-points) to 21 s (bands at 104 k-points) on 16 vCPUs (AMD EPYC), summing to 51 s.", "r²SCAN+SOC single point with band energies, 4 runs (8 atoms, 200 k-points): from 13 s (bands at 12 k-points) to 25 s (bands at 14 k-points) on 4 vCPUs (AMD EPYC), summing to 75 s.", "Gaussian-process model of a hybrid's correction to the bands, 3 runs: 1 s each on 4 vCPUs (AMD EPYC), summing to 3 s.", "HSE06+SOC single point with band energies, 2 runs (8 atoms, 75 k-points, light settings): 74 s (bands at 13 k-points) and 81 s (bands at 18 k-points) on 16 vCPUs (AMD EPYC).", "BoltzTraP2, band interpolation and Boltzmann transport (8 atoms, 10 bands, 255 irreducible k-points): 17 s on 4 vCPUs (AMD EPYC).", "BoltzTraP2, band interpolation and search for valleys (8 atoms, 10 bands, 255 irreducible k-points): 16 s on 4 vCPUs (AMD EPYC).", "Together these used 62 vCPU-minutes."]}}